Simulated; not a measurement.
{"formula": "AlH3", "space_group": "Cmcm", "property": "relaxed structure and formation energy", "method": {"name": "r²SCAN", "program": "dft", "known_error": "On compounds other than oxides and halides in our tests, it missed measured formation enthalpies by 0.06 eV per atom and volumes by 1.6% on average. Its competing phases and elements may have used any of our builds. Put on one zero, their energies agreed within 0.13 meV per atom in nine of ten, but about one magnetic run in fifty ended in another state."}, "notes": ["A learned potential took the relaxation's first steps, and DFT finished it. No distortion of lower symmetry was looked for, except any that an order of spins or orbitals brings, so the crystal may be unstable against one.", "The hull is built from a list of measured and predicted phases of these elements, in the same method. Most of those were relaxed by a learned potential and then loosely by DFT, which in a few left the potential's cell as it was.", "The formation energy leaves out zero-point energy, which matters with so much hydrogen.", "A label such as Al1 counts that element's sites, in the structure's order.", "The formation energy is relative to fcc Al and H₂ molecules.", "The gap in r²SCAN is typically 20 to 30% too narrow, by our tests."], "structure": {"cell": {"a": 6.475, "b": 11.053, "c": 6.55}, "sites": [["Al", "4a", 0, 0, 0], ["Al", "8d", 0.25, 0.25, 0], ["H", "4c", 0, 0.0436, 0.25], ["H", "8f", 0, 0.2858, 0.0554], ["H", "8g", 0.2064, 0.7143, 0.25], ["H", "16h", 0.1907, 0.1024, 0.5499]], "relaxed_in": "r²SCAN", "before_relaxation": {"source": "a calculated one from the Materials Project", "space_group": "Cmcm", "cell": {"a": 6.468, "b": 11.033, "c": 6.54}, "sites": [["Al", "4a", 0, 0, 0], ["Al", "8d", 0.25, 0.25, 0], ["H", "4c", 0, 0.0439, 0.25], ["H", "8f", 0, 0.2856, 0.0563], ["H", "8g", 0.2071, 0.7137, 0.25], ["H", "16h", 0.1908, 0.1023, 0.5504]]}}, "values": {"formation_energy_eV_per_atom": -0.064, "energy_above_hull_meV_per_atom": 0, "cohesive_energy_eV_per_atom": 2.71, "band_gap_eV": 3.58, "gap_is_direct": false, "least_direct_gap_eV": 3.97, "density_g_per_cm3": 1.28, "volume_Å3_per_atom": 9.76, "magnetic_order": "none", "dimensions_of_bonding": 3, "is_polar": false, "nearest_neighbours_Å": {"Al–H": 1.71}, "neighbours": {"Al1": "6 H at 1.71 Å [AlH₆ octahedron]", "Al2": "6 H at 1.71 Å [AlH₆ octahedron]", "H1": "2 Al at 1.71 Å (147° apart)", "H2": "2 Al at 1.71 Å (143° apart)", "H3": "2 Al at 1.71 Å (147° apart)", "H4": "2 Al at 1.71 Å (139° apart)"}, "shortest_distances_of_other_pairs_Å": {"Al–Al": 3.2}, "lowest_mixture_of_other_formulas": [{"formula": "H2", "share_of_atoms": 0.75}, {"formula": "Al", "share_of_atoms": 0.25}], "energy_above_that_mixture_meV_per_atom": -64}, "measured": ["Measured on AlH3 (R-3c): cohesive energy 2.67 eV per atom.", "Measured on AlH3 (R-3c): density 1.42 g/cm³.", "Measured on AlH3 (R-3c): density 1.48 g/cm³.", "Measured on AlH3 (α, R-3c): density 1.477 g/cm³.", "Measured on AlH3 (R-3c): formation enthalpy -11.4 kJ/mol (by calorimetry).", "Measured on AlH3 (hexagonal, R-3c): formation enthalpy -2.75 kcal/mol, or -0.0298 eV/atom (298 K).", "Measured on AlH3 (R-3c): formation enthalpy -2.7 kcal/mol (298 K).", "Measured on AlH3 (R-3c): optical gap 3.72 eV (powder, UV-vis diffuse reflectance absorption edge).", "Measured on AlH3 (Pnnm): volume 9.52 Å³/atom (293 K, diffraction)."], "notes_on_the_results": {"notes": ["Through its 6 H, each Al shares corners with 6 Al (Al–H–Al 139 to 147°).", "Another structure of this formula, one from the Materials Project in space group R-3c, lies 4 meV per atom below the crystal, which counts as a tie, and its volume is about 14% smaller.", "The relaxed crystal is itself among the listed phases, one from the Materials Project, and the Materials Project or the COD lists a sample in its space group.", "No moments survive from a start with parallel spins.", "The band gap is indirect, from Γ to a point near k = (0.67, 0, 0.2). The least direct gap lies at a point near k = (0.67, 0, 0.07). Here k is in the reciprocal axes of the conventional cell."]}, "run_times": {"relaxation_and_ground_state": ["r²SCAN single point (24 atoms, 36 k-points, spin-polarised): 11 s on 4 vCPUs (AMD EPYC).", "r²SCAN single point (24 atoms, 180 k-points): 5 s on 16 vCPUs (AMD EPYC).", "r²SCAN relaxation (24 atoms, 36 k-points, 4 steps): 10 s on 4 vCPUs (AMD EPYC).", "r²SCAN single point with band energies (24 atoms, 36 k-points, bands at 71 k-points): 5 s on 16 vCPUs (AMD EPYC).", "r²SCAN single point with band energies, 3 runs (24 atoms, 36 k-points): from 7 s (bands at 30 k-points) to 8 s (bands at 17 k-points) on 4 vCPUs (AMD EPYC), summing to 22 s.", "Together these used 5.5 vCPU-minutes."]}}